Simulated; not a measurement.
{"material": "amorphous Ta₂O₅", "defect": "O vacancy", "method": "These results are calculated by density functional theory, in the hybrid HSE06 unless a key names another functional. The film is modelled by 6 periodic cells, with no surface, which were chosen from 8 for a low energy and a wide gap. First the learned potential PET-MAD-S 1.6 quenched them from the melt at about 70 K/ps, with springs to keep hot anions from pairing. r²SCAN then aged each by keeping whichever of over 100 local disturbances lowered it, and r²SCAN+rVV10 relaxed it to zero stress. Plain r²SCAN then relaxed its atoms once more. Each site is a random O atom of a cell. The film only relaxes about the defect, and isn't melted or annealed with it. The search can move the defect by a bond or more, and to another place at each charge. Our plane-wave PAW DFT code relaxed each charge at fixed volume and spin, first in r²SCAN (500 eV) from distorted starts and from the neighbouring charges' structures, and then in HSE06 (450 eV) from the best of those, at Γ. Spin–orbit coupling and zero-point motion are left out. Charged cells have Kumagai and Oba's correction, and vertical levels that of Gake et al., both in our own code, with the film's dielectric constants from perturbation theory in r²SCAN, at Γ in one to three of its cells. A carrier that is trapped away from the defect gets a point charge of its own, even in a neutral cell. With a distant carrier the correction is rough, and can be off by more than the error stated below.", "known_error": "In our tests, mostly on vacancies, H and main-group guests in oxides and nitrides, a site's thermodynamic level in HSE06 moved by 0.05 eV in VASP at the same structures (root mean square), by 0.2 in a cell four times as large, and by 0.2 with 60% more starts, which moved a mean of six sites by 0.1. Most hardly moved, and a few by 1 eV or more. Those starts moved HSE06's vertical levels by 0.4 eV, and formation energies in both HSE06 and r²SCAN by 0.2, apart from two sites in Si₃N₄. Where we compared them, HSE06's gaps of such cells lay from about 1.5 eV under measured ones (SiO₂ and AlN) to about 1 over (Nb₂O₅), so whether a level near an edge is in a real film's gap isn't settled.", "check_against_measurements": "In HSE06, eleven vertical levels in amorphous oxides were 0.9 eV from measured absorption, photoemission and detrapping energies (root mean square), which misses our bar of 0.6, though an absorption also has the attraction that these leave out. The error in a change was 1.2 eV, against 2.1 for predicting none. HSE06's thermodynamic levels in two silicate glasses failed against redox potentials in melts: under 80% of pairs were in order, and changes were worse than predicting none. A melt compensates each charge and these cells don't, and the errors follow the defect's charge, by about 1 eV for each unit.", "definitions": "A level is the Fermi level at which two relaxed charges are equal in energy, whatever barrier lies between them. A vertical level keeps the atoms of its first charge, and has no attraction between electron and hole. Each method's edges are its own highest filled and lowest empty levels of the same cell with nothing added. They can be tail states, and they and the film's own traps can lie on the miscoordinated atoms that a fast quench leaves. U is the level at which a charge gains an electron less that at which it loses one. It is given only at sites where every carrier is on or beside the defect, so its mean needn't be the difference of the mean levels. A carrier counts as spread if under about half of it lies in a sphere of 15 atoms' volume. So small a cell can't hold a shallow, hydrogen-like state. A state with no unpaired electron is spin-restricted. Each method has its own state of each charge, which is the lowest that it found, except that one with a spread carrier has to be 0.7 eV lower to count, and one with a carrier trapped elsewhere 0.5 eV. Charges that weren't tried can be lower, as the film itself can trap further carriers. A bond is any contact within 0.45 Å of the covalent radii's sum that no third atom bridges at over 80°. But two cations, or two anions, that have two N or O neighbours in common count as bonded only if they share a filled orbital near the gap. Formation energies have the Fermi level at the method's own valence edge, and exchange atoms with O₂ molecules. They leave out what the glass itself gained, where undoing the defect shows a gain. That as first relaxed is of the vacancy where it was made, with no search. An atom's spin or share is that in its Voronoi cell. Where a state lists contacts between the film's cations, two that have an N or O neighbour in common appear only if they share a filled orbital near the gap. A real bond can be missing from that list.", "charges_tried": ["+2", "+1", "0", "−1", "−2"], "site": "10 of 12", "place_angstrom": [1.82, 9.71, 7.11], "bonds_of_the_O_that_was_there_in_r2scan": "Ta at 1.81, Ta at 2.14 Å", "the_host_cells_atoms_by_number_of_bonds_in_r2scan": {"O": {"2": 60, "3": 15}, "Ta": {"4": 1, "5": 14, "6": 14, "7": 1}}, "structure_before_relaxing_made_from_the_r2scan_host": {"lattice_angstrom": [[11.385, -0.149, 0.019], [-0.15, 11.592, -0.033], [0.018, -0.032, 11.585]], "positions_angstrom": {"O1": [10.08, 2.67, 7.03], "O2": [6.6, 0.81, 3.03], "O3": [1.36, 6.99, 7.25], "O4": [3.78, 0.42, 7.86], "O5": [0.48, 7.33, 9.8], "O6": [8.26, 4.22, 11.68], "O7": [0.49, 2.14, 9.58], "O8": [6.89, 9.37, 9.47], "O9": [7.6, 3.61, 7.08], "O10": [2.51, 10.36, 0.51], "O11": [4.69, 9.65, 7.81], "O12": [7.02, 8.35, 1.96], "O13": [11.04, 9.82, 5.12], "O14": [7.84, -1.3, 3.63], "O15": [6.18, 9.3, 5.57], "O16": [6.3, 3.47, 1.63], "O17": [4.39, 12.11, 4.33], "O18": [3.3, 6.65, 11.03], "O19": [7.62, 5.57, 5.23], "O20": [2.9, 8.93, 9.8], "O21": [3.16, 3.26, 3.51], "O22": [10.96, 4.2, 2.57], "O23": [5.86, 11.61, 6.14], "O24": [5.0, 9.76, 3.15], "O25": [5.49, 5.91, 6.39], "O26": [0.71, 3.21, 4.6], "O27": [2.99, 5.38, 8.45], "O28": [10.39, 6.23, 0.28], "O29": [1.05, 8.03, 0.74], "O30": [7.23, 1.32, 10.94], "O31": [9.91, 0.61, 10.91], "O32": [1.83, 5.92, 3.08], "O33": [3.13, 7.97, 2.15], "O34": [2.7, 1.44, 5.53], "O35": [10.83, 11.57, 8.2], "O36": [8.93, 3.02, 9.53], "O37": [5.44, 6.15, 1.56], "O38": [9.92, 4.56, 5.12], "O39": [10.57, 9.06, 7.38], "O40": [4.81, 8.71, 12.05], "O41": [4.74, -0.13, -0.85], "O42": [8.76, 2.34, 4.22], "O43": [1.4, 4.73, 10.34], "O44": [5.26, 4.44, 10.68], "O45": [5.44, 7.28, 4.06], "O46": [7.19, 8.03, 7.38], "O47": [10.53, 6.99, 5.65], "O48": [8.61, 5.39, 2.57], "O49": [8.7, 2.24, 1.59], "O50": [7.46, 10.57, 0.38], "O51": [10.63, 3.26, 0.09], "O52": [1.69, 3.47, 1.33], "O53": [5.51, 6.9, 9.08], "O54": [4.97, 2.94, 6.67], "O55": [10.93, 4.89, 8.23], "O56": [8.29, 5.77, 8.56], "O57": [1.56, 8.15, 4.63], "O58": [6.59, 11.63, 8.61], "O59": [1.99, 11.42, 9.68], "O60": [3.05, 2.33, 10.8], "O61": [9.18, 7.98, 10.01], "O62": [1.12, 0.97, 0.16], "O63": [9.67, 8.7, 1.1], "O64": [7.14, 6.5, 11.04], "O65": [0.72, 9.73, 2.76], "O66": [3.63, 1.03, 1.75], "O67": [6.24, 3.42, 4.28], "O68": [1.26, 0.86, 3.19], "O69": [10.63, 0.6, 5.22], "O70": [8.32, 10.63, 6.8], "O71": [10.82, 6.96, 3.08], "O72": [11.19, 9.85, 10.6], "O73": [8.25, 7.74, 4.51], "O74": [9.77, 11.05, 2.4], "Ta75": [10.14, 10.75, 6.67], "Ta76": [4.39, 1.2, 6.33], "Ta77": [9.17, 4.08, 8.09], "Ta78": [6.02, 10.81, 4.24], "Ta79": [3.07, 0.58, 0.01], "Ta80": [1.41, 4.15, 3.03], "Ta81": [7.3, 2.46, 2.95], "Ta82": [11.18, 10.98, 3.55], "Ta83": [1.27, 3.03, 11.06], "Ta84": [6.26, 4.25, 5.96], "Ta85": [4.24, 5.78, 9.75], "Ta86": [8.92, 2.14, 11.29], "Ta87": [6.42, 4.98, 0.48], "Ta88": [9.8, 4.78, 1.17], "Ta89": [3.02, 1.44, 3.56], "Ta90": [6.43, 11.18, 10.41], "Ta91": [1.08, 5.91, 8.8], "Ta92": [5.16, 7.96, 2.25], "Ta93": [10.33, 2.7, 5.2], "Ta94": [8.29, 9.75, 1.81], "Ta95": [1.19, 7.81, 2.8], "Ta96": [0.49, 8.29, 6.22], "Ta97": [10.72, 8.1, 11.14], "Ta98": [2.96, 10.22, 8.42], "Ta99": [6.54, 9.98, 7.49], "Ta100": [7.51, 7.32, 9.38], "Ta101": [2.94, 8.55, 11.71], "Ta102": [0.22, 0.26, 10.04], "Ta103": [6.63, 7.31, 5.51], "Ta104": [9.4, 6.22, 4.26]}}, "gap_in_hse06_ev": 5.05, "gap_in_r2scan_ev": 3.94, "levels": [{"charges": "+2/+1", "above_valence_edge_in_hse06_ev": 4.49, "below_conduction_edge_in_hse06_ev": 0.56, "above_valence_edge_in_r2scan_ev": 3.64}, {"charges": "+1/0", "above_valence_edge_in_hse06_ev": 3.86, "below_conduction_edge_in_hse06_ev": 1.19, "above_valence_edge_in_r2scan_ev": 3.14}, {"charges": "0/−1", "above_valence_edge_in_hse06_ev": 4.85, "below_conduction_edge_in_hse06_ev": 0.2, "above_valence_edge_in_r2scan_ev": 3.94}, {"charges": "−1/−2", "above_valence_edge_in_hse06_ev": 4.94, "below_conduction_edge_in_hse06_ev": 0.11, "above_valence_edge_in_r2scan_ev": 3.98}, {"charges": "+2/0", "above_valence_edge_in_hse06_ev": 4.18, "below_conduction_edge_in_hse06_ev": 0.87, "above_valence_edge_in_r2scan_ev": 3.39}], "vertical_levels": [{"from_charge": "+1", "to_charge": "+2", "above_valence_edge_in_hse06_ev": 3.72, "below_conduction_edge_in_hse06_ev": 1.34}, {"from_charge": "0", "to_charge": "+1", "above_valence_edge_in_hse06_ev": 2.6, "below_conduction_edge_in_hse06_ev": 2.46}, {"from_charge": "−1", "to_charge": "0", "above_valence_edge_in_hse06_ev": 3.96, "below_conduction_edge_in_hse06_ev": 1.09}, {"from_charge": "−2", "to_charge": "−1", "above_valence_edge_in_hse06_ev": 4.27, "below_conduction_edge_in_hse06_ev": 0.78}], "u_by_charge_in_hse06_ev": {"+1": -0.63, "0": 0.99, "−1": 0.09}, "neutral_formation_energy_as_first_relaxed_in_hse06_ev": 6.27, "neutral_formation_energy_as_first_relaxed_in_r2scan_ev": 6.5, "states_in_hse06": [{"charge": "+2", "unpaired_electrons": 0, "lowest_of_the_charges_tried_at_fermi_levels": "below 4.18 eV", "formation_energy_in_hse06_ev": -3.5, "formation_energy_in_r2scan_ev": -1.73, "correction_included_in_hse06_ev": 0.09, "O_atoms_that_moved_over_1.2_angstrom_and_may_have_moved_the_defect": 1, "unpaired_electrons_tried_in_either_method": [0], "starts": {"HSE06": 1, "r²SCAN": 10}, "largest_force_ev_per_angstrom": 0.03, "relaxed_positions_of_atoms_that_moved_over_0.15_angstrom": {"O1": [10.03, 1.91, 6.88], "O2": [6.77, 0.99, 3.15], "O3": [1.34, 7.14, 7.36], "O5": [0.49, 7.21, 9.93], "O6": [8.14, 4.12, 11.26], "O7": [0.48, 1.95, 9.51], "O9": [7.75, 3.53, 6.84], "O13": [11.1, 10.13, 5.59], "O16": [6.03, 3.3, 1.4], "O19": [7.75, 5.66, 5.25], "O21": [2.93, 3.18, 3.45], "O22": [10.74, 4.24, 2.55], "O26": [0.51, 3.16, 4.49], "O28": [10.21, 6.14, 0.36], "O29": [1.0, 7.92, 0.9], "O31": [9.81, 0.57, 10.72], "O33": [3.09, 8.02, 2.29], "O35": [10.94, 11.15, 8.23], "O36": [8.99, 2.93, 9.21], "O38": [9.98, 4.6, 5.87], "O39": [13.26, 9.63, 7.25], "O42": [8.76, 2.82, 4.03], "O47": [10.47, 7.47, 6.24], "O48": [7.98, 4.91, 2.04], "O49": [8.65, 2.36, 1.37], "O51": [10.54, 3.22, -0.08], "O52": [1.45, 3.35, 1.27], "O57": [1.76, 8.05, 4.77], "O65": [0.43, 9.42, 3.12], "O67": [6.22, 3.65, 4.11], "O68": [1.33, 0.56, 3.25], "O69": [10.37, 0.7, 4.81], "O70": [8.44, 10.72, 6.85], "O71": [10.81, 6.77, 3.56], "O72": [11.19, 9.72, 10.72], "O73": [8.37, 7.84, 4.63], "O74": [9.87, 10.98, 2.28], "Ta75": [10.05, 11.51, 6.66], "Ta77": [9.16, 4.24, 7.94], "Ta80": [1.23, 4.07, 2.92], "Ta81": [7.26, 2.68, 2.72], "Ta83": [1.18, 2.91, 10.95], "Ta86": [8.8, 2.16, 11.0], "Ta88": [9.61, 4.56, 1.06], "Ta93": [10.18, 2.76, 5.17], "Ta96": [0.82, 8.51, 6.24], "Ta97": [10.62, 7.94, 11.19], "Ta98": [3.08, 10.28, 8.55], "Ta102": [0.15, 0.09, 10.13], "Ta104": [9.62, 6.48, 4.93]}}, {"charge": "+1", "unpaired_electrons": 1, "carriers": "on or beside the defect", "formation_energy_in_hse06_ev": 0.99, "formation_energy_in_r2scan_ev": 1.91, "correction_included_in_hse06_ev": 0.0, "O_atoms_that_moved_over_1.2_angstrom_and_may_have_moved_the_defect": 1, "atoms_with_most_spin": [{"atom": "Ta96", "spin": 0.52, "from_where_the_vacancy_was_made_angstrom": 1.8, "bonds": "O at 1.83, O at 1.91, O at 1.96, O at 2.01, O at 2.22 Å"}], "other_minima": [{"uncorrected_energy_over_this_in_hse06_ev": -0.21, "unpaired_electrons": 1, "carriers": "some trapped elsewhere in the film"}], "unpaired_electrons_tried_in_either_method": [1], "starts": {"HSE06": 2, "r²SCAN": 19}, "largest_force_ev_per_angstrom": 0.035, "relaxed_positions_of_atoms_that_moved_over_0.15_angstrom": {"O1": [10.04, 1.93, 6.89], "O2": [6.76, 1.01, 3.18], "O5": [0.49, 7.24, 9.93], "O6": [8.13, 4.13, 11.27], "O7": [0.48, 1.96, 9.51], "O9": [7.73, 3.52, 6.85], "O13": [11.08, 10.19, 5.58], "O16": [6.03, 3.31, 1.41], "O19": [7.75, 5.66, 5.3], "O21": [2.93, 3.2, 3.45], "O22": [10.73, 4.26, 2.55], "O26": [0.5, 3.19, 4.5], "O28": [10.2, 6.14, 0.37], "O29": [1.0, 7.96, 0.92], "O31": [9.8, 0.58, 10.73], "O32": [1.76, 5.83, 2.97], "O35": [10.93, 11.17, 8.23], "O36": [8.95, 2.91, 9.22], "O38": [9.98, 4.61, 5.91], "O39": [13.26, 9.58, 7.3], "O42": [8.76, 2.87, 4.04], "O47": [10.39, 7.49, 6.26], "O48": [7.98, 4.93, 2.05], "O49": [8.64, 2.38, 1.38], "O51": [10.53, 3.23, -0.09], "O52": [1.44, 3.36, 1.27], "O55": [10.97, 4.75, 8.3], "O57": [1.86, 8.06, 4.73], "O65": [0.42, 9.44, 3.14], "O67": [6.22, 3.68, 4.13], "O68": [1.31, 0.59, 3.25], "O69": [10.34, 0.74, 4.8], "O70": [8.43, 10.74, 6.86], "O71": [10.86, 6.78, 3.62], "O72": [11.17, 9.73, 10.72], "Ta75": [10.04, 11.54, 6.65], "Ta77": [9.16, 4.24, 7.96], "Ta80": [1.22, 4.09, 2.91], "Ta81": [7.26, 2.71, 2.74], "Ta83": [1.18, 2.94, 10.94], "Ta86": [8.8, 2.17, 11.0], "Ta88": [9.61, 4.57, 1.06], "Ta93": [10.18, 2.79, 5.18], "Ta96": [0.81, 8.52, 6.16], "Ta97": [10.64, 7.95, 11.2], "Ta98": [3.06, 10.26, 8.55], "Ta102": [0.15, 0.11, 10.13], "Ta104": [9.61, 6.48, 4.96]}}, {"charge": "0", "unpaired_electrons": 0, "carriers": "on or beside the defect", "lowest_of_the_charges_tried_at_fermi_levels": "above 4.18 eV and below 4.85 eV", "formation_energy_in_hse06_ev": 4.85, "formation_energy_in_r2scan_ev": 5.05, "O_atoms_that_moved_over_1.2_angstrom_and_may_have_moved_the_defect": 1, "other_minima": [{"uncorrected_energy_over_this_in_hse06_ev": 0.12, "unpaired_electrons": 0}, {"uncorrected_energy_over_this_in_hse06_ev": 1.42, "unpaired_electrons": 0}], "unpaired_electrons_tried_in_either_method": [0, 2], "starts": {"HSE06": 3, "r²SCAN": 21}, "largest_force_ev_per_angstrom": 0.038, "relaxed_positions_of_atoms_that_moved_over_0.15_angstrom": {"O3": [1.13, 7.15, 7.3], "O27": [2.94, 5.55, 8.37], "O35": [10.9, 11.32, 8.25], "O38": [10.02, 4.68, 5.18], "O39": [13.12, 9.6, 7.2], "O42": [8.8, 2.5, 4.19], "O43": [1.45, 4.66, 10.2], "O47": [10.32, 7.26, 5.8], "O70": [8.43, 10.41, 6.86], "Ta96": [0.38, 8.5, 6.19]}}, {"charge": "−1", "unpaired_electrons": 1, "carriers": "on or beside the defect", "lowest_of_the_charges_tried_at_fermi_levels": "above 4.85 eV and below 4.94 eV", "formation_energy_in_hse06_ev": 9.71, "formation_energy_in_r2scan_ev": 8.99, "correction_included_in_hse06_ev": 0.09, "O_atoms_that_moved_over_1.2_angstrom_and_may_have_moved_the_defect": 1, "atoms_with_most_spin": [{"atom": "Ta96", "spin": 0.33, "from_where_the_vacancy_was_made_angstrom": 1.8, "bonds": "O at 1.92, O at 1.95, O at 2.00, O at 2.00, O at 2.16 Å"}, {"atom": "Ta75", "spin": 0.19, "from_where_the_vacancy_was_made_angstrom": 3.3, "bonds": "O at 1.85, O at 1.88, O at 2.04, O at 2.08 Å"}], "unpaired_electrons_tried_in_either_method": [1], "starts": {"HSE06": 2, "r²SCAN": 29}, "largest_force_ev_per_angstrom": 0.015, "relaxed_positions_of_atoms_that_moved_over_0.15_angstrom": {"O2": [6.67, 0.96, 3.18], "O3": [1.15, 7.3, 7.38], "O5": [0.47, 7.22, 9.98], "O6": [8.19, 4.06, 11.35], "O9": [7.72, 3.62, 6.96], "O13": [10.75, 9.82, 4.92], "O16": [6.12, 3.28, 1.44], "O21": [3.05, 3.31, 3.36], "O22": [10.8, 4.27, 2.57], "O27": [2.99, 5.58, 8.43], "O28": [10.21, 6.18, 0.39], "O32": [1.72, 5.98, 3.17], "O34": [2.8, 1.62, 5.53], "O35": [10.93, 11.29, 8.26], "O36": [9.01, 2.83, 9.35], "O38": [10.08, 4.73, 5.3], "O39": [13.3, 9.63, 7.27], "O42": [8.77, 2.62, 4.12], "O43": [1.44, 4.63, 10.16], "O47": [10.33, 7.36, 6.14], "O48": [8.05, 4.94, 2.1], "O52": [1.56, 3.64, 1.22], "O54": [5.12, 2.94, 6.63], "O57": [1.54, 8.44, 4.69], "O67": [6.23, 3.62, 4.15], "O69": [10.65, 0.69, 5.09], "O70": [8.49, 10.33, 6.93], "O71": [10.78, 7.04, 3.38], "O74": [9.72, 11.13, 2.26], "Ta75": [10.22, 10.88, 6.57], "Ta80": [1.32, 4.22, 2.94], "Ta81": [7.28, 2.63, 2.82], "Ta86": [8.85, 2.08, 11.15], "Ta87": [6.53, 4.95, 0.59], "Ta88": [9.66, 4.6, 1.09], "Ta96": [0.51, 8.76, 6.27], "Ta98": [3.09, 10.26, 8.54], "Ta104": [9.58, 6.52, 4.74]}}, {"charge": "−2", "unpaired_electrons": 0, "carriers": "on or beside the defect", "lowest_of_the_charges_tried_at_fermi_levels": "above 4.94 eV", "formation_energy_in_hse06_ev": 14.64, "formation_energy_in_r2scan_ev": 12.97, "correction_included_in_hse06_ev": 0.31, "O_atoms_that_moved_over_1.2_angstrom_and_may_have_moved_the_defect": 1, "shortest_new_or_shortened_unbridged_contacts_between_the_films_cations": ["Ta75–Ta96 at 2.71 Å"], "unpaired_electrons_tried_in_either_method": [0], "starts": {"HSE06": 2, "r²SCAN": 34}, "largest_force_ev_per_angstrom": 0.036, "relaxed_positions_of_atoms_that_moved_over_0.15_angstrom": {"O1": [10.17, 2.64, 6.91], "O2": [6.64, 0.98, 3.19], "O3": [1.11, 7.39, 7.4], "O5": [0.48, 7.2, 10.0], "O6": [8.2, 4.06, 11.34], "O9": [7.75, 3.62, 6.94], "O13": [10.51, 9.73, 4.82], "O16": [6.11, 3.28, 1.42], "O21": [3.03, 3.3, 3.31], "O22": [10.79, 4.24, 2.57], "O26": [0.69, 3.2, 4.44], "O27": [3.0, 5.65, 8.4], "O28": [10.21, 6.17, 0.41], "O32": [1.72, 5.98, 3.21], "O34": [2.86, 1.73, 5.54], "O35": [10.94, 11.26, 8.28], "O36": [9.04, 2.84, 9.33], "O38": [10.08, 4.74, 5.3], "O39": [13.33, 9.63, 7.28], "O42": [8.75, 2.64, 4.11], "O43": [1.46, 4.61, 10.08], "O47": [10.33, 7.38, 6.14], "O48": [8.04, 4.93, 2.09], "O52": [1.56, 3.73, 1.17], "O54": [5.18, 2.93, 6.66], "O57": [1.52, 8.51, 4.67], "O67": [6.21, 3.63, 4.14], "O68": [1.35, 0.73, 3.32], "O69": [10.62, 0.71, 5.06], "O70": [8.52, 10.26, 6.96], "O71": [10.78, 7.04, 3.37], "O72": [11.22, 9.75, 10.72], "O74": [9.72, 11.12, 2.25], "Ta75": [10.27, 10.91, 6.55], "Ta80": [1.33, 4.23, 2.92], "Ta81": [7.27, 2.64, 2.8], "Ta86": [8.87, 2.08, 11.14], "Ta88": [9.66, 4.59, 1.09], "Ta91": [1.09, 6.07, 8.68], "Ta93": [10.32, 2.83, 5.09], "Ta95": [1.21, 7.92, 2.92], "Ta96": [0.46, 8.87, 6.24], "Ta98": [3.12, 10.25, 8.54], "Ta99": [6.7, 9.99, 7.46], "Ta104": [9.58, 6.54, 4.74]}}]}